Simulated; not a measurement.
{"material": "amorphous Al₂SiO₅", "defect": "holes trapped by the film itself, singly and as a closed-shell pair", "method": "These results are calculated by density functional theory, in the hybrid HSE06 unless a key names another functional. The film is modelled by 6 periodic cells, with no surface, which were chosen from 8 for a low energy, a wide gap and few dangling bonds. First the learned potential PET-MAD-S 1.6 quenched them from the melt at about 70 K/ps, with springs to keep hot anions from pairing. r²SCAN then aged each by keeping whichever of over 100 local disturbances lowered it, and r²SCAN+rVV10 relaxed it to zero stress. Plain r²SCAN then relaxed its atoms once more. Each site is one cell, with the deepest trap that was found in it at each charge. A pair can lie elsewhere than a single carrier, or switch several bonds, so U needn't be one trap's. Our plane-wave PAW DFT code relaxed each charge at fixed volume and spin, first in r²SCAN (500 eV) from distorted starts and from the neighbouring charges' structures, and then in HSE06 (450 eV) from the best of those, at the k-point (¼, ¼, ¼), with Γ too for the band edges. Spin–orbit coupling and zero-point motion are left out. Charged cells have Kumagai and Oba's correction, and vertical levels that of Gake et al., both in our own code, with the film's dielectric constants from perturbation theory in r²SCAN, at Γ in one to three of its cells.", "known_error": "In our tests, mostly on vacancies, H and main-group guests in oxides and nitrides, a site's thermodynamic level in HSE06 moved by 0.05 eV in VASP at the same structures (root mean square), by 0.2 in a cell four times as large, and by 0.2 with 60% more starts, which moved a mean of six sites by 0.1. Most hardly moved, and a few by 1 eV or more. Those starts moved HSE06's vertical levels by 0.4 eV, and formation energies in both HSE06 and r²SCAN by 0.2, apart from two sites in Si₃N₄. Where we compared them, HSE06's gaps of such cells lay from about 1.5 eV under measured ones (SiO₂ and AlN) to about 1 over (Nb₂O₅), so whether a level near an edge is in a real film's gap isn't settled.", "check_against_measurements": "In HSE06, eleven vertical levels in amorphous oxides were 0.9 eV from measured absorption, photoemission and detrapping energies (root mean square), which misses our bar of 0.6, though an absorption also has the attraction that these leave out. The error in a change was 1.2 eV, against 2.1 for predicting none. HSE06's thermodynamic levels in two silicate glasses failed against redox potentials in melts: under 80% of pairs were in order, and changes were worse than predicting none. A melt compensates each charge and these cells don't, and the errors follow the defect's charge, by about 1 eV for each unit.", "warnings": ["Some of these results are doubtful; see the notes after them."], "definitions": "A level is the Fermi level at which two relaxed charges are equal in energy, whatever barrier lies between them. A vertical level keeps the atoms of its first charge, and has no attraction between electron and hole. Each method's edges are its own highest filled and lowest empty levels of the same cell with nothing added. They can be tail states, and they and the film's own traps can lie on the miscoordinated atoms that a fast quench leaves. U is the level at which a charge gains an electron less that at which it loses one. A carrier counts as spread if under about half of it lies in a sphere of 15 atoms' volume. So small a cell can't hold a shallow, hydrogen-like state. A state with no unpaired electron is spin-restricted. Each method has its own state of each charge, which is the lowest that it found, except that one with a spread carrier has to be 0.7 eV lower to count. Charges that weren't tried can be lower, as the film itself can trap further carriers. A bond is any contact within 0.45 Å of the covalent radii's sum that no third atom bridges at over 80°. An atom's spin or share is that in its Voronoi cell.", "charges_tried": ["+2", "+1", "0"], "site": "4 of 6", "the_host_cells_atoms_by_number_of_bonds_in_r2scan": {"Al": {"4": 18, "5": 10}, "O": {"2": 32, "3": 38}, "Si": {"4": 14}}, "structure_before_relaxing_made_from_the_r2scan_host": {"lattice_angstrom": [[10.926, -0.213, -0.21], [-0.213, 11.129, -0.059], [-0.21, -0.06, 11.373]], "positions_angstrom": {"Al1": [10.0, 1.47, 10.23], "Al2": [3.69, 10.87, 7.32], "Al3": [9.95, 1.62, 2.02], "Al4": [9.82, 5.96, 1.42], "Al5": [5.88, 5.99, 9.34], "Al6": [1.77, 3.12, 2.97], "Al7": [2.98, 7.51, 5.76], "Al8": [1.18, 3.18, 8.48], "Al9": [6.6, 6.09, 1.2], "Al10": [0.77, 9.32, 4.86], "Al11": [3.62, 2.87, 5.67], "Al12": [2.98, 0.71, 4.6], "Al13": [1.22, 1.07, 0.78], "Al14": [10.4, 7.32, 9.22], "Al15": [5.35, 3.77, 0.96], "Al16": [4.93, 5.33, 3.99], "Al17": [-0.33, 4.64, 10.4], "Al18": [6.81, 1.08, 1.18], "Al19": [8.68, 5.69, 7.91], "Al20": [7.74, 8.17, 2.34], "Al21": [1.74, 6.27, 3.67], "Al22": [2.37, 0.58, 9.77], "Al23": [8.44, 3.48, 0.31], "Al24": [7.26, 8.4, 8.08], "Al25": [7.61, 3.24, 8.7], "Al26": [5.52, 8.25, 11.41], "Al27": [3.51, 3.66, 9.93], "Al28": [5.66, 2.2, 3.63], "O29": [5.34, 9.38, 4.23], "O30": [8.39, 2.62, 10.13], "O31": [2.82, 9.08, 6.75], "O32": [9.15, 1.38, 6.06], "O33": [2.52, 2.31, 9.28], "O34": [1.54, 7.72, 4.74], "O35": [0.38, 2.98, 6.96], "O36": [2.25, 2.08, 1.72], "O37": [2.45, 2.41, 4.42], "O38": [8.39, 6.2, 6.28], "O39": [10.24, 5.56, 8.85], "O40": [7.21, 1.9, 4.26], "O41": [5.42, 5.12, 2.27], "O42": [2.62, 6.77, 0.73], "O43": [5.22, 10.34, 6.67], "O44": [9.47, 3.7, 5.05], "O45": [3.12, 6.6, 7.2], "O46": [8.81, 3.63, 7.47], "O47": [6.91, 8.36, 6.22], "O48": [1.99, 10.75, 8.23], "O49": [2.98, 0.13, 0.08], "O50": [5.92, 7.44, 8.49], "O51": [1.88, 10.49, 4.3], "O52": [1.28, 4.69, 0.01], "O53": [6.09, 6.08, 5.01], "O54": [2.08, 4.69, 8.91], "O55": [3.59, 1.15, 6.25], "O56": [0.25, 9.55, 6.5], "O57": [8.29, 6.78, 1.36], "O58": [5.67, 6.51, 10.99], "O59": [0.54, 6.9, 2.2], "O60": [9.47, 4.91, 2.76], "O61": [1.68, 9.13, 0.89], "O62": [0.85, 8.37, 8.78], "O63": [3.99, 8.98, 11.11], "O64": [0.04, 0.26, 2.01], "O65": [6.2, 10.88, 2.12], "O66": [6.89, 9.19, 10.92], "O67": [9.0, 0.02, 10.45], "O68": [-0.01, 2.99, 3.23], "O69": [3.73, 9.89, 2.17], "O70": [4.34, 0.44, 9.05], "O71": [3.47, 6.31, 4.38], "O72": [5.65, 2.29, 1.85], "O73": [9.34, 0.54, 3.49], "O74": [4.63, 0.71, 3.82], "O75": [8.29, 2.04, 1.42], "O76": [6.45, 0.58, 10.73], "O77": [9.64, 4.75, 0.12], "O78": [10.66, 2.08, 0.48], "O79": [7.29, 4.99, 8.88], "O80": [7.94, 7.64, 3.97], "O81": [6.95, 4.37, 0.49], "O82": [-0.22, 7.35, 11.19], "O83": [8.76, 7.52, 8.55], "O84": [-0.18, 3.1, 9.56], "O85": [0.68, 0.74, 10.4], "O86": [4.88, 2.62, 10.56], "O87": [8.56, 9.61, 1.85], "O88": [3.31, 4.0, 6.83], "O89": [7.45, 10.6, 5.13], "O90": [3.81, 4.4, 0.23], "O91": [4.84, 3.52, 4.49], "O92": [6.32, 2.11, 8.43], "O93": [10.36, 9.16, 3.6], "O94": [4.47, 4.92, 8.95], "O95": [2.35, 4.79, 2.47], "O96": [0.8, 5.05, 4.48], "O97": [7.27, 10.08, 8.53], "O98": [6.11, 7.85, 1.74], "Si99": [10.36, 4.15, 3.81], "Si100": [7.41, 10.44, 10.08], "Si101": [6.18, 9.73, 5.6], "Si102": [4.96, 10.42, 3.03], "Si103": [5.49, 1.43, 9.61], "Si104": [7.39, 6.96, 5.29], "Si105": [1.37, 9.35, 7.61], "Si106": [8.31, 0.87, 4.78], "Si107": [9.75, 2.86, 6.38], "Si108": [3.23, 5.19, 7.86], "Si109": [9.76, 10.24, 2.66], "Si110": [2.5, 5.15, 0.87], "Si111": [3.16, 9.81, 0.66], "Si112": [1.21, 7.61, 0.85]}}, "gap_in_hse06_ev": 5.76, "gap_in_r2scan_ev": 4.61, "levels": [{"charges": "+2/+1", "above_valence_edge_in_hse06_ev": 0.26, "below_conduction_edge_in_hse06_ev": 5.5, "above_valence_edge_in_r2scan_ev": -0.8}, {"charges": "+1/0", "above_valence_edge_in_hse06_ev": 0.6, "below_conduction_edge_in_hse06_ev": 5.16, "above_valence_edge_in_r2scan_ev": -0.16}, {"charges": "+2/0", "above_valence_edge_in_hse06_ev": 0.43, "below_conduction_edge_in_hse06_ev": 5.33, "above_valence_edge_in_r2scan_ev": -0.48}], "vertical_levels": [{"from_charge": "+2", "to_charge": "+1", "above_valence_edge_in_hse06_ev": 5.17, "below_conduction_edge_in_hse06_ev": 0.59}, {"from_charge": "+1", "to_charge": "0", "above_valence_edge_in_hse06_ev": 2.56, "below_conduction_edge_in_hse06_ev": 3.2}], "u_by_charge_in_hse06_ev": {"+1": 0.34}, "states_in_hse06": [{"charge": "+2", "unpaired_electrons": 0, "carriers": "bound", "lowest_of_the_charges_tried_at_fermi_levels": "below 0.26 eV", "correction_included_in_hse06_ev": 1.11, "new_bonds_between_anions": ["O36–O78 at 1.47 Å"], "trapped_pairs": [{"what": "two holes, in a new bond", "mainly_on": [{"atom": "O36", "bonds": "O at 1.47, Al at 1.94, Al at 2.06 Å"}, {"atom": "O78", "bonds": "O at 1.47, Al at 1.85, Al at 1.98 Å"}]}], "unpaired_electrons_tried_in_either_method": [0], "starts": {"HSE06": 2, "r²SCAN": 16}, "largest_force_ev_per_angstrom": 0.011, "relaxed_positions_of_atoms_that_moved_over_0.15_angstrom": {"Al3": [9.91, 1.5, 2.11], "Al6": [1.53, 3.33, 3.04], "Al11": [3.52, 2.84, 5.52], "Al13": [1.24, 0.31, 0.77], "O36": [1.32, 2.16, 1.36], "O37": [2.46, 2.32, 4.13], "O44": [9.55, 3.9, 5.21], "O51": [1.81, 10.44, 4.12], "O52": [1.3, 4.88, -0.1], "O64": [-0.08, 0.11, 1.97], "O68": [-0.21, 2.92, 3.33], "O78": [10.87, 2.15, 0.67], "O85": [0.68, 0.59, 10.45], "O88": [3.21, 3.96, 6.7], "O94": [4.53, 4.87, 8.82], "O95": [2.36, 4.76, 2.31], "O96": [0.92, 4.82, 4.22], "Si109": [9.65, 10.12, 2.7], "Si110": [2.53, 5.26, 0.77]}}, {"charge": "+1", "unpaired_electrons": 1, "carriers": "bound", "lowest_of_the_charges_tried_at_fermi_levels": "above 0.26 eV and below 0.60 eV", "correction_included_in_hse06_ev": 0.28, "atoms_with_most_spin": [{"atom": "O36", "spin": 0.77, "bonds": "Al at 1.82, Al at 1.85 Å"}, {"atom": "O78", "spin": 0.2, "bonds": "Al at 1.77, Al at 1.81, Al at 1.91 Å"}], "other_minima": [{"uncorrected_energy_over_this_in_hse06_ev": 0.3, "unpaired_electrons": 1}, {"uncorrected_energy_over_this_in_hse06_ev": 0.46, "unpaired_electrons": 1}, {"uncorrected_energy_over_this_in_hse06_ev": 0.65, "unpaired_electrons": 1}], "unpaired_electrons_tried_in_either_method": [1], "starts": {"HSE06": 6, "r²SCAN": 7}, "largest_force_ev_per_angstrom": 0.031, "relaxed_positions_of_atoms_that_moved_over_0.15_angstrom": {"Al6": [1.63, 3.34, 3.13], "Al13": [1.15, 0.87, 0.73], "O36": [1.9, 2.23, 1.67], "O44": [9.53, 3.87, 5.13], "O60": [9.52, 5.06, 2.81], "O96": [0.95, 4.82, 4.27]}}, {"charge": "0", "unpaired_electrons": 0, "lowest_of_the_charges_tried_at_fermi_levels": "above 0.60 eV", "unpaired_electrons_tried_in_either_method": [0], "starts": {"HSE06": 2, "r²SCAN": 3}, "largest_force_ev_per_angstrom": 0.016}], "notes_on_the_results": {"warnings": ["HSE06 often shares a hole between two O in silica, as at five of our six sites of Al there, where spin resonance finds it on one."]}}